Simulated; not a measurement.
{"formula": "Ca2Rh4InGe3", "space_group": "P-4m2", "property": "orbital make-up of the electronic states", "method": {"name": "r²SCAN, with Löwdin's projections of the states", "program": "our DFT code", "known_error": "In our tests on 61 crystals, our DFT code and VASP agreed within 0.05 eV on a centre and 1 point on a share nine times in ten, but another choice of orbitals often changes a share by 10 to 60% of itself, and typically moves a centre by 0.1 eV, or by 0.3 for an early metal's d and 0.7 for a metal's p."}, "notes": ["Our DFT code projects the states on free atoms' orbitals, made orthogonal by Löwdin's method, and our own script averages over energy, so counts and shares are approximate.", "A shell's centre is the mean energy of the middle 80% of its filled states, over all its element's atoms, and its marks are the means around their 10% and 90% points. Its count includes its share of the bonds, so a formally empty shell has one too.", "Energies are from the Fermi level, and states are counted down to −12 eV, or −17 for In 5s, In 5p, Ge 4s and Ge 4p. A shell may have gaps between its marks, so its centre is a mean and needn't be a level. Weight in a distant band can pull a mark far out, and the centre too.", "Densities of states are of both spins, and are converged to about 5%, except beside narrow peaks and in dips. Those at the Fermi level are averaged over about 0.1 eV, so beside a steep edge they take in its tail.", "The rest of the states lies in shells that aren't named, such as most elements' outer s, or in no orbital, as between the atoms. Most metals' empty p shells aren't projected on, so their neighbours' counts and shares take in part of that weight.", "The empty d shell of Ca is projected on for the shares, and not for the counts.", "The d shell of Ca is wide enough to take in part of the neighbours' states, so its weight at the Fermi level can be too high.", "These states are calculated without spin–orbit coupling, which would split In 5p."], "values": {"filled_shells": {"Rh 4d": {"electrons_per_atom": 8.5, "centre_eV": -2.67, "lower_mark_eV": -4.6, "upper_mark_eV": -1.3}, "In 5s": {"electrons_per_atom": 1.2, "centre_eV": -6.19, "lower_mark_eV": -9.2, "upper_mark_eV": -2.1}, "In 5p": {"electrons_per_atom": 2.1, "centre_eV": -3.65, "lower_mark_eV": -9.1, "upper_mark_eV": -0.7}, "Ge 4s": {"electrons_per_atom": 1.4, "centre_eV": -9.26, "lower_mark_eV": -10.3, "upper_mark_eV": -4.4}, "Ge 4p": {"electrons_per_atom": 2.9, "centre_eV": -3.59, "lower_mark_eV": -5.5, "upper_mark_eV": -0.9}}, "states_at_the_fermi_level_per_eV_per_atom": 0.42, "mean_states_per_eV_per_atom_in_ranges_from_the_fermi_level": {"−1.5 to 0 eV": 0.45, "−0.3 to 0 eV": 0.39, "0 to 0.3 eV": 0.45, "0 to 1.5 eV": 0.49}, "shares_at_the_fermi_level_percent": {"Rh 4d": 42, "Ge 4p": 25, "Ca 3d": 12, "In 5p": 9, "Ge 4s": 3, "In 5s": 2, "the rest": 8}, "states_at_the_fermi_level_per_eV_per_atom_of_its_element": {"Ca 3d": 0.25, "Rh 4d": 0.44, "In 5s": 0.065, "In 5p": 0.36, "Ge 4s": 0.047, "Ge 4p": 0.35}}, "structure": {"cell": {"a": 4.216, "c": 10.43}, "sites": [["Ca", "2g", 0, 0.5, 0.2418], ["Rh", "1a", 0, 0, 0], ["Rh", "1b", 0.5, 0.5, 0], ["Rh", "2g", 0, 0.5, 0.6463], ["In", "1c", 0.5, 0.5, 0.5], ["Ge", "1d", 0, 0, 0.5], ["Ge", "2g", 0, 0.5, 0.8785]], "relaxed_in": "r²SCAN", "starting_structure": "a calculated one from the Alexandria database"}, "ground_state": {"method": "r²SCAN", "program": "our DFT code", "energy_above_hull_meV_per_atom": 52, "magnetic_order": "none"}, "notes_on_the_results": {"notes": ["Within 1.5 eV of the Fermi level the density of states, per eV and atom and averaged over about 0.1 eV, is highest (0.86) at the lower end of that range. Within 1.5 eV of the Fermi level it is lowest (0.36) at −0.25 eV."]}, "run_times": {"this_property": ["Our DFT code, r²SCAN single point with density of states, 2 runs (10 atoms, 324 k-points, 1,792-point k-mesh for the density of states): 21 to 32 s each on 16 vCPUs (AMD EPYC).", "Of these, the runs added for the analysis of the shells (methods run: r²SCAN) used 5.6 vCPU-minutes.", "Of these, the runs added for the analysis of the Fermi level (methods run: r²SCAN) used 8.5 vCPU-minutes.", "A calculation may also rest on runs that weren't added for it."]}}